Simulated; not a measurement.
{"material": "amorphous Ni₅₀W₂₈B₂₂", "nominal_atomic_percent": {"B": 22.0, "Ni": 50.0, "W": 28.0}, "how_its_cells_were_made": "The learned potential PET-MAD-S 1.6 cooled 6 melts of about 100 atoms (starting temperature 4000 to 4200 K) at 110 to 120 K/ps, with its pressure corrected to DFT's, to 45% of their starting temperature, and then to 300 K in a few ps. VASP, in r²SCAN at one k-point, without spin, then relaxed each glass's atoms and volume at 0 K. So fast a quench leaves more disorder than a real glass has, and the composition may really crystallise or unmix.", "cell": "Number 6 of 6. One cell's values scatter about the glass's.", "atoms_in_the_cell": {"B": 22, "Ni": 50, "W": 28}, "structure": {"method": "A learned potential's quench, relaxed in r²SCAN by VASP.", "cubic_cell_side_angstrom": 10.329, "positions_angstrom": {"B": [[0.13, 7.73, 2.73], [5.95, 2.28, 2.79], [2.9, 8.47, 4.02], [6.54, 3.26, 1.36], [9.45, 7.3, 4.12], [2.52, 9.96, 1.73], [1.67, 9.06, 0.32], [6.86, 2.21, 6.36], [7.32, 6.1, 6.27], [9.71, 3.48, 0.29], [8.96, 0.4, 2.66], [6.11, 7.74, 9.12], [8.61, 4.96, 6.77], [3.21, 5.26, 7.24], [0.77, 3.4, 5.52], [5.82, 5.63, 3.69], [7.18, 0.62, 9.2], [4.44, 7.13, 1.52], [1.71, 0.89, 8.21], [1.01, 3.92, 3.8], [4.17, 9.06, 6.91], [8.58, 3.36, 3.96]], "Ni": [[8.35, 1.27, 7.6], [4.21, 9.89, 4.86], [8.05, 4.59, 0.62], [5.99, 1.78, 8.17], [7.21, 4.37, 2.93], [2.09, 1.67, 2.03], [4.74, 3.88, 3.95], [2.01, 7.93, 2.04], [6.98, 4.03, 5.36], [7.54, 6.39, 4.38], [1.7, 0.62, 10.27], [0.46, 9.91, 1.98], [3.44, 7.57, 5.7], [5.49, 1.77, 4.89], [10.16, 8.05, 0.66], [6.16, 3.64, 9.79], [0.25, 5.01, 6.83], [8.97, 6.15, 2.37], [7.49, 3.54, 7.74], [2.62, 4.04, 2.61], [0.06, 1.87, 8.93], [5.4, 6.34, 10.32], [5.14, 5.0, 1.8], [9.11, 9.66, 6.55], [5.59, 7.99, 4.51], [2.94, 5.76, 0.77], [2.08, 10.3, 3.7], [10.14, 1.78, 1.13], [1.66, 5.27, 8.78], [4.2, 1.2, 3.0], [8.22, 2.34, 9.89], [9.76, 6.84, 8.84], [9.51, 4.35, 8.83], [6.27, 1.26, 0.6], [9.15, 3.15, 5.92], [6.23, 9.01, 0.76], [1.18, 7.4, 4.59], [1.74, 7.42, 9.66], [9.83, 3.88, 2.36], [3.76, 8.32, 0.2], [6.29, 7.09, 2.35], [1.09, 5.8, 2.84], [10.08, 9.51, 4.34], [7.75, 8.74, 4.93], [2.79, 9.47, 8.57], [4.24, 8.93, 2.56], [4.1, 0.27, 0.78], [7.95, 2.12, 2.36], [9.75, 5.09, 4.59], [6.36, 7.81, 6.93]], "W": [[1.95, 3.16, 7.5], [7.17, 5.84, 8.45], [1.5, 7.16, 7.23], [0.27, 9.37, 8.59], [0.32, 5.58, 0.53], [3.59, 1.01, 6.82], [4.12, 7.17, 8.23], [7.87, 7.11, 0.3], [2.4, 5.01, 5.23], [5.15, 5.81, 5.88], [3.67, 6.39, 3.4], [7.99, 8.86, 8.64], [3.79, 1.85, 9.25], [1.8, 9.45, 6.09], [0.4, 1.21, 6.35], [6.32, 10.24, 6.37], [8.37, 8.62, 2.52], [6.39, 10.26, 3.06], [5.29, 9.74, 8.83], [4.07, 4.51, 9.1], [9.26, 7.24, 6.35], [4.25, 2.88, 1.23], [8.2, 0.99, 4.84], [0.12, 1.85, 3.71], [2.68, 2.35, 4.68], [4.66, 3.44, 6.69], [8.65, 10.28, 0.4], [1.67, 3.36, 0.08]]}}, "density": {"method": "The volume that VASP's r²SCAN gave after the learned potential's quench.", "known_error": "Against 31 measured amorphous metals it was 3% high on average, and its root-mean-square error in a change was 9%.", "g_per_cm3": 12.5}, "resistivity": {"method": "Calculated by the Kubo–Greenwood formula, in r²SCAN without spin, by our plane-wave PAW DFT code, at 500 eV on a shifted 3×3×3 mesh. The formula's delta function is broadened to a half-width of 0.1 eV at 1/e of its height. The conductivity is averaged over the axes. The structure is VASP's relaxed one, with no thermal motion, so the temperature enters only by the Fermi function. Spin–orbit coupling, localisation beyond the cell, and a real sample's impurities, voids and surfaces are left out.", "known_error": "It narrowly missed our bar on 93 measured amorphous metals with under 40% of Mn, Fe and Co. It was about 10% low on average, and the root-mean-square error of the logarithm was 26% (32% among films), against 53% for one constant. By a split made afterwards, the 71 that are based on transition metals give 21% against 28%, with 83% of clearly different pairs in the right order, where our bar is 85%. All ten that measure over 300 µΩ cm came out at 0.4 to 0.7 of that. Only one of the 93 held nitrogen, and none was a boride or phosphide of an early transition metal.", "cautions": ["Some of these results are doubtful; see the notes after them."], "at_300_k_microohm_cm": 154.0, "at_other_broadenings_microohm_cm": {"0.05 eV": 158.0, "0.2 eV": 153.0, "0.4 eV": 147.0}, "notes_on_the_results": {"cautions": ["In this cell, the program found no broadening at which the conductivity is level at 300 K.", "Among the checked alloys that were calculated at 100 to 200 µΩ cm, one constant did as well as this method (22%), so a small difference from another such alloy may not be real."]}}, "density_of_states": {"method": "Our sums over the same levels, in r²SCAN without spin, by our plane-wave PAW DFT code, each broadened by exp(−x²/s²) with s = 0.15 eV, and counting both spins.", "known_error": "It wasn't checked against measurements. A measured Sommerfeld coefficient is larger than the bare one, by the electrons' coupling to vibrations and spins.", "at_the_fermi_level_per_ev_and_atom": 0.66}, "run_times": ["r²SCAN ground state and Kubo–Greenwood sums in our DFT code (100 atoms): 161 s on 16 vCPUs (AMD EPYC)."]}